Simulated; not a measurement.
{"formula": "AgAuF6", "space_group": "R-3", "property": "Seebeck coefficient against doping and temperature", "of": {"carriers": "holes"}, "method": {"name": "Boltzmann equation at a constant relaxation time, on r²SCAN's bands with spin–orbit coupling", "program": "The DFT code and BoltzTraP2 26.3.1", "known_error": "In our tests on 18 doped crystals with gaps under 1 eV in r²SCAN, it missed 76 measured coefficients by 24 μV/K in the median, and nine in ten by under 100."}, "notes": ["BoltzTraP2 interpolated the bands from 587 k-points that symmetry leaves distinct, and misses further points near the edges by about 1 meV.", "Each mass is that of one parabolic band with as many holes and the same conductivity or Seebeck coefficient. Those are of the holes alone, and count the undoped crystal's own among them.", "The values without an axis are for grains of all orientations side by side.", "While one sign of carrier conducts, the coefficient depends on how the relaxation time changes with energy, and not on its length. The second set of values has scattering in proportion to the density of states, which in doped crystals missed measurements by more, nearly always falling short, and sometimes had the wrong sign.", "Doping only moves the Fermi level in the static crystal's bands, which is crude at 10²¹ per cm³. Phonon drag and polarons are left out, and whether the crystal can be so doped or so heated isn't calculated.", "The remaining notes are on the crystal's structure and ground state.", "r²SCAN puts Cu's and Ag's filled d levels too high, so such a compound's gap is typically 1 to 2 eV too narrow, and can close."], "caution": "Some of these results are doubtful; see the notes after them.", "structure": {"cell": {"a": 5.664, "c": 14.55}, "sites": [["Ag", "3a", 0, 0, 0], ["Au", "3b", 0, 0, 0.5], ["F", "18f", 0.023, 0.4284, 0.2445]], "relaxed_in": "r²SCAN", "starting_structure": "a calculated one from the Alexandria database"}, "values": {"net_doping_per_cm3": [1e+18, 1e+19, 1e+20, 1e+21], "seebeck_coefficient_microvolt_per_K": {"300 K": [720, 522, 325, 140], "600 K": [678, 586, 389, 192], "900 K": [111, 342, 410, 217]}, "seebeck_coefficient_with_scattering_by_density_of_states_microvolt_per_K": {"300 K": [662, 464, 272, 112], "600 K": [585, 557, 362, 174], "900 K": [-40, 222, 390, 204]}, "seebeck_coefficient_by_axis_microvolt_per_K": {"a": {"300 K": [710, 512, 316, 133], "600 K": [683, 580, 383, 188], "900 K": [138, 358, 406, 213]}, "c": {"300 K": [748, 549, 352, 157], "600 K": [667, 600, 403, 203], "900 K": [59, 311, 417, 224]}}, "conductivity_over_relaxation_time_1e18_per_ohm_m_s": {"300 K": [0.037, 0.37, 3.6, 34], "600 K": [0.036, 0.31, 3.1, 29], "900 K": [0.37, 0.47, 2.7, 25]}, "conductivity_over_relaxation_time_by_axis_1e18_per_ohm_m_s": {"a": {"300 K": [0.041, 0.41, 4.0, 36], "600 K": [0.037, 0.32, 3.2, 30], "900 K": [0.37, 0.47, 2.7, 25]}, "c": {"300 K": [0.028, 0.28, 2.9, 31], "600 K": [0.034, 0.28, 2.8, 28], "900 K": [0.39, 0.47, 2.6, 25]}}, "undoped_seebeck_coefficient_microvolt_per_K": {"600 K": 166, "900 K": 77}, "undoped_seebeck_coefficient_with_scattering_by_density_of_states_microvolt_per_K": {"600 K": -75, "900 K": -73}, "undoped_seebeck_coefficient_by_axis_microvolt_per_K": {"a": {"600 K": 213, "900 K": 105}, "c": {"600 K": 73, "900 K": 24}}, "undoped_conductivity_over_relaxation_time_1e18_per_ohm_m_s": {"600 K": 0.017, "900 K": 0.37}, "undoped_conductivity_over_relaxation_time_by_axis_1e18_per_ohm_m_s": {"a": {"600 K": 0.017, "900 K": 0.36}, "c": {"600 K": 0.017, "900 K": 0.39}}, "undoped_carriers_of_each_sign_per_cm3": {"600 K": 3.2e+17, "900 K": 7.7e+18}, "fermi_level_below_the_valence_band_top_eV": {"300 K": [-0.15, -0.09, -0.03, 0.05], "600 K": [-0.35, -0.24, -0.12, 0.02], "900 K": [-0.42, -0.38, -0.22, -0.03]}, "conductivity_mass_in_electron_masses": {"300 K": [0.77, 0.77, 0.78, 0.83], "600 K": [0.91, 0.91, 0.91, 0.96], "900 K": [1.1, 1.1, 1.1, 1.1]}, "seebeck_mass_in_electron_masses": {"300 K": [5.8, 5.8, 5.8, 5.5], "600 K": [4.8, 4.8, 4.8, 4.5], "900 K": [4.0, 4.0, 3.9, 3.7]}, "highest_power_factor_over_relaxation_time_1e10_W_per_m_K2_s": {"300 K": 68, "600 K": 110, "900 K": 120}, "doping_at_that_power_factor_per_cm3": {"300 K": 8e+20, "600 K": 1e+21, "900 K": 1e+21}, "seebeck_coefficient_at_that_power_factor_microvolt_per_K": {"300 K": 160, "600 K": 192, "900 K": 217}, "gap_of_these_bands_eV": 0.81}, "ground_state": {"method": "r²SCAN", "program": "dft", "energy_above_hull_meV_per_atom": 0, "magnetic_order": "none"}, "notes_on_the_results": {"notes": ["The undoped crystal's own electrons and holes change the coefficient by 10 μV/K or more up to 10¹⁸ per cm³ at 600 K and up to 10¹⁹ at 900 K, and the second set's often at heavier doping and lower temperature too. Those values hang on the gap, and on giving electrons and holes the same relaxation time. r²SCAN usually makes a gap too narrow. HSE06 gives these bands a gap of 1.39 eV.", "The bands have a gap of 0.81 eV, against a gap of 0.79 eV without spin–orbit coupling.", "Within 0.3 eV of their top, the valence bands have maxima at the zone-boundary point k = (0.5, 0, 0.5) (3 valleys), at the zone-boundary point k = (0, 0, 1.5) (one valley, 0.03 eV lower) and at the zone-boundary point k = (0, 0, 1.5) (one valley, 0.07 eV lower). Here k is in the reciprocal axes of the conventional cell. Valleys with a barrier of under 15 meV between them count as one.", "The undoped values hang on the gap, and the coefficient above all on the assumption that electrons and holes have the same relaxation time. At 600 and 900 K the two sets disagree even in its sign, so the bands alone don't settle it. At 300 K the gap is too wide for the sums to give them.", "The highest power factor is sought among the dopings of 10¹⁷ to 10²¹ per cm³ that give the coefficient the carriers' own sign, and leave the Fermi level within 0.5 eV of the gap. At 600 and 900 K it is still rising at one of those limits."]}, "run_times": {"this_property": ["r²SCAN+SOC single point with band energies, 3 runs (8 atoms, 5×5×5 k-mesh): from 10 s (bands at 60 k-points) to 30 s (bands at 303 k-points) on 16 vCPUs (AMD EPYC), summing to 62 s.", "BoltzTraP2, band interpolation and Boltzmann transport (8 atoms, 5 bands, 587 irreducible k-points): 6 s on 4 vCPUs (Intel Xeon).", "BoltzTraP2, band interpolation and search for valleys (8 atoms, 5 bands, 587 irreducible k-points): 4 s on 4 vCPUs (Intel Xeon).", "Together these used 17 vCPU-minutes."]}}